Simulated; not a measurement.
{"formula": "CrMnFeGe", "space_group": "F-43m", "property": "magnetocrystalline anisotropy and orbital moments", "method": {"name": "r²SCAN with spin–orbit coupling, by second variation with a local stand-in for r²SCAN's exchange–correlation kernel in the spins' response", "program": "dft", "known_error": "We haven't tested its orbital moments against measurements."}, "notes": ["In the calculated order, spins are opposed in all of the Cr–Mn pairs at 2.54 Å and in none of the Fe–Mn pairs at 2.54 Å. The real crystal's pattern can be another.", "Orbital moments are means over a site's atoms, within atomic spheres, in second variation, and positive where parallel to the atom's spin.", "The finest k-mesh has 729 points, with 41 empty bands and a smearing of 0.1 eV.", "The remaining notes are on the crystal's structure and ground state.", "r²SCAN puts the magnetic metals Cr, Fe and Co too low in energy beside many of their compounds, so one that has been made can seem unstable, most of all where that element is among its competing phases.", "r²SCAN can give a metal moments that are too large, or that the real one lacks, and can choose the wrong order."], "structure": {"cell": {"a": 5.868}, "sites": [["Cr", "4a", 0, 0, 0], ["Mn", "4c", 0.25, 0.25, 0.25], ["Fe", "4b", 0.5, 0.5, 0.5], ["Ge", "4d", 0.75, 0.75, 0.75]], "relaxed_in": "r²SCAN", "starting_structure": "a calculated one from the Open Quantum Materials Database"}, "values": {"anisotropy_constant_MJ_per_m3": null, "spin_magnetisation_T": 0.24, "orbital_moments_μB": {"spins along a": {"Cr": -0.007, "Mn": 0.008, "Fe": -0.014}}}, "ground_state": {"method": "r²SCAN", "program": "dft", "energy_above_hull_meV_per_atom": 70, "magnetic_order": "ferrimagnetic"}, "notes_on_the_results": {"notes": ["Spin–orbit coupling is added to the collinear state by second variation. In r²SCAN the spin moments within atomic spheres are Cr −2.82, Mn 3.39, Fe 0.64, Ge 0.04 μB.", "The crystal and its order are cubic, so to second order in the coupling no direction is favoured. The fourth-order constant that is left isn't calculated. In a metal it is usually some hundredths of a MJ/m³, but can be much more where an atom has a large orbital moment."]}, "run_times": {"this_property": ["r²SCAN single point with force-theorem magnetic anisotropy (4 atoms, 9×9×9 k-mesh, spin-polarised): 22 s on 4 vCPUs (AMD EPYC)."]}}